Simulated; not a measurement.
{"formula": "PtAsS4", "space_group": "C2/m", "property": "phonon spectrum", "method": {"name": "harmonic phonons by finite displacements in r²SCAN+rVV10", "program": "The DFT code for the forces and phonopy 4.13 for the interpolation, with our own scripts for the force constants and sums", "known_error": "In our tests on crystals that r²SCAN makes metals without moments, the entropy at 298 K was typically 2% from the measured one and at worst 13% too low (13 crystals), the highest optical frequency at Γ, without any longitudinal shift, typically 4% and at worst 14% (14), and the zone's boundary wasn't tested."}, "notes": ["The force constants are from frozen waves at 6 distinct wavevectors, on a superlattice that is at least 6 Å across. The softest waves were calculated again with more k-points.", "The electrons are smeared by 0.15 eV, which weakens any anomaly that comes from the Fermi surface.", "The sums over the modes are given whether or not the crystal survives to each temperature, and leave out anharmonicity, thermal expansion and the electrons' part.", "The k-points can move a metal's low modes far: in our tests a denser mesh raised one by half in one metal, and made a large imaginary one real in another.", "An instability that the Fermi surface causes between the calculated wavevectors could be missed, as could a weak one to a uniform strain.", "The Debye temperature is that of a Debye spectrum with the same mean frequency, and can lie far from the usual one, which rests on the sound waves.", "The dispersion's lines are in the reciprocal axes of the conventional cell, and run from Γ up to the wave that doubles the primitive cell. A point with * is interpolated, which is least sure for the lowest branches, and can make a real mode imaginary. On a superlattice under 10 Å across, a low mode with * can be off by half or more, as one was in our test of HfVGe.", "Wavevectors q are in the reciprocal axes of the conventional cell.", "The values leave out spin–orbit coupling."], "caution": "Some of these results are doubtful; see the notes after them.", "structure": {"cell": {"a": 11.576, "b": 3.465, "c": 6.03, "beta": 99.13}, "sites": [["Pt", "2a", 0, 0, 0], ["As", "2d", 0, 0.5, 0.5], ["S", "4i", 0.1218, 0, 0.358], ["S", "4i", 0.3831, 0, 0.1207]], "relaxed_in": "r²SCAN+rVV10", "starting_structure": "a calculated one from the Alexandria database"}, "values": {"has_imaginary_modes": false, "highest_frequency_cm-1": 352, "optical_frequencies_at_gamma_cm-1": [126, 127, 177, 198, 238, 243, 262, 265, 292, 296, 300, 305, 305, 343, 352], "frequencies_at_zone_boundary_cm-1": {"q = (1, 0, 0)": [20, 28, 48, 116, 128, 178, 199, 238, 238, 256, 265, 292, 293, 297, 305, 308, 347, 348], "q = (1, 0, 1/2)": [49, 61, 79, 96, 109, 148, 154, 244, 258, 281, 287, 292, 299, 301, 313, 319, 325, 336], "q = (0, 0, 1/2)": [60, 64, 77, 93, 108, 151, 152, 251, 258, 277, 288, 298, 299, 307, 308, 313, 323, 334], "q = (1/2, 1/2, 0)": [89, 100, 106, 121, 149, 162, 167, 204, 235, 261, 273, 283, 284, 299, 301, 306, 318, 334], "q = (1/2, 1/2, 1/2)": [96, 106, 120, 140, 158, 161, 196, 208, 223, 229, 242, 261, 287, 290, 294, 315, 327, 350]}, "dispersion_cm-1": {"(ζ, 0, 0)": {"ζ = 0": [0, 0, 0, 126, 127, 177, 198, 239, 243, 262, 265, 292, 296, 300, 305, 305, 343, 352], "ζ = 1/4*": [8, 11, 18, 124, 127, 177, 198, 239, 242, 262, 264, 292, 295, 299, 305, 305, 343, 352], "ζ = 1/2*": [14, 19, 34, 121, 127, 177, 198, 239, 240, 261, 264, 292, 294, 298, 305, 307, 344, 351], "ζ = 3/4*": [19, 25, 44, 118, 128, 178, 199, 239, 239, 258, 265, 292, 293, 298, 305, 308, 346, 350], "ζ = 1": [20, 28, 48, 116, 128, 178, 199, 238, 238, 256, 265, 292, 293, 297, 305, 308, 347, 348]}, "(0, ζ, 0)": {"ζ = 0": [0, 0, 0, 126, 127, 177, 198, 239, 243, 262, 265, 292, 296, 300, 305, 305, 343, 352], "ζ = 1/4*": [60, 74, 105, 124, 169, 184, 188, 202, 241, 257, 268, 280, 280, 291, 311, 321, 323, 335], "ζ = 1/2*": [88, 101, 108, 120, 149, 162, 167, 204, 235, 261, 273, 283, 284, 299, 302, 306, 317, 334], "ζ = 3/4*": [61, 79, 105, 121, 168, 187, 189, 202, 237, 255, 268, 277, 280, 289, 310, 322, 326, 333], "ζ = 1": [20, 28, 48, 116, 128, 178, 199, 238, 238, 256, 265, 292, 293, 297, 305, 308, 347, 348]}, "(0, 0, ζ)": {"ζ = 0": [0, 0, 0, 126, 127, 177, 198, 239, 243, 262, 265, 292, 296, 300, 305, 305, 343, 352], "ζ = 1/8*": [3, 22, 36, 121, 125, 172, 194, 239, 242, 265, 273, 292, 294, 299, 305, 309, 340, 350], "ζ = 1/4*": [16, 43, 68, 107, 118, 162, 181, 240, 250, 272, 284, 290, 295, 300, 306, 315, 332, 344], "ζ = 3/8*": [37, 63, 87, 95, 105, 155, 162, 247, 256, 277, 288, 292, 298, 305, 307, 317, 324, 337], "ζ = 1/2": [60, 64, 77, 93, 108, 151, 152, 251, 258, 277, 288, 298, 299, 307, 308, 313, 323, 334]}}, "density_of_states": {"bin_width_cm-1": 20, "percent_of_modes": [0, 1, 2, 3, 6, 6, 5, 4, 7, 4, 3, 7, 5, 9, 15, 11, 8, 3]}, "mean_frequency_cm-1": 222, "mean_frequency_by_element_cm-1": {"Pt": 152, "As": 169, "S": 252}, "debye_temperature_of_the_mean_frequency_K": 425, "widest_gap_cm-1": 0, "zero_point_energy_meV_per_atom": 41.2, "vibrational_free_energy_meV_per_atom": {"50 K": 41, "100 K": 38, "200 K": 24, "298 K": 1, "600 K": -114, "1000 K": -324}, "vibrational_entropy_J_per_K_mol_atoms": {"50 K": 2.3, "100 K": 7.7, "200 K": 18.9, "298 K": 27.4, "600 K": 43.9, "1000 K": 56.4}, "isochoric_heat_capacity_J_per_K_mol_atoms": {"50 K": 4.5, "100 K": 11.9, "200 K": 19.9, "298 K": 22.4, "600 K": 24.3, "1000 K": 24.7}, "isochoric_specific_heat_at_298_K_J_per_g_K": 0.338, "mean_on_site_force_constant_N_per_m": {"Pt": 353, "As": 150, "S": 131}, "rms_displacement_along_one_axis_at_298_K_Å": {"Pt": 0.076, "As": 0.093, "S": 0.096}, "rms_displacement_along_one_axis_at_0_K_Å": {"Pt": 0.029, "As": 0.041, "S": 0.05}, "rms_displacement_by_axis_at_298_K_Å": {"Pt": {"a": 0.092, "b": 0.064, "c": 0.066}, "As": {"a": 0.117, "b": 0.078, "c": 0.079}, "S": {"a": 0.103, "b": 0.092, "c": 0.093}}}, "ground_state": {"method": "r²SCAN+rVV10", "program": "dft", "energy_above_hull_meV_per_atom": 74, "magnetic_order": "none"}, "notes_on_the_results": {"notes": ["The zone's boundary is listed only where a wave doubles the cell. The softest mode there has 49% of its kinetic energy on Pt, 32% on S and 18% on As, and moves the atoms mostly along b.", "The spectrum has no gap wider than 6 cm⁻¹.", "The displacements are rough, since they rest on long waves that slide layers, chains or molecules past one another."]}, "run_times": {"this_property": ["r²SCAN+rVV10 single point, 67 runs: from 11 s (6 atoms, 768 k-points) to 77 s (12 atoms, 864 k-points) on 16 vCPUs (AMD EPYC), summing to 35 min.", "phonopy, phonon spectrum and thermal properties from given force constants (6 atoms): 2 s on 4 vCPUs (AMD EPYC).", "phonopy, phonon density of states from given force constants (6 atoms): 2 s on 4 vCPUs (AMD EPYC).", "phonopy, phonon dispersion from given force constants (6 atoms): 2 s on 4 vCPUs (AMD EPYC).", "Together these used 9.3 vCPU-hours."]}}